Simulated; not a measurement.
{"material": "amorphous SiO₂/largely crystalline HfO₂ with an oxide layer of 75% Be and 25% Y", "family": "dipole layers between amorphous silica and largely crystalline hafnia", "design": {"dopant": "Be", "codopant": "Y", "share": 25}, "added_cations_1e14_per_cm2": {"Be": 5.44, "Y": 1.81}, "method": "Learned potentials made this structure. NEP89 quenched the two films, and PET-MAD relaxed them, and then, with every mass set to 25 u, melted the middle of the stack at 5000 K, held it at 3200 K for 4.5 ps, cooled it to 1400 K in 9 ps and then to 100 K, and relaxed it. r²SCAN at 500 eV (PAW, Γ point, dipole correction) then relaxed it for up to 12 steps, towards 0.12 eV/Å. Atoms tagged 0 stayed where the potentials put them, and those tagged 2 moved as one body. The undoped stacks' and crystalline oxides' values were calculated beforehand in the DFT code, with the same PAW files. A threshold shift is the vacuum step of a blank, which is the same stack with a layer of HfO₂, less this stack's.", "check_against_measurements": "This method missed its check: for six elements, differences between mean shifts were 0.32 V off, where 0.25 was allowed and predicting no change gives 0.44. That supports a large change's direction, and not its size. The other quantities are unchecked. No measured shift was compared for Be. Measured with Y alone, in other stacks: −0.14 V for 0.1 nm of its oxide, and −0.22 V for 0.7 nm (Zheng et al., IEEE Transactions on Electron Devices, 2022).", "limits": "There is no silicon channel, gate metal or fixed charge, and the layer was put at the interface by hand. The potentials have no explicit long-range electrostatics. PET-MAD's energies favour large dipoles more than r²SCAN's do, so it probably exaggerates differences between layers. The slab's free faces can set its gap. The melt's height is fixed by an assumed volume for each oxide, which the added thickness mostly repeats.", "note": "This is one small glass. Its step scatters from glass to glass by 0.6 to 1.2 V, depending on the layer, so only the mean of many is a prediction. A state's shares are as the DFT code divides it among the atoms, and another division would give other shares.", "zero_of_the_shifts": "The blank only adds HfO₂ to HfO₂, which should shift nothing, yet its vacuum step lies 0.26 ± 0.05 V from that of the stack with no layer, for an unknown cause. So the zero of these shifts is unsure by about that much, and those from the blank were mostly more negative than the measured ones. This layer's mean shift is negative from the blank and positive from the stack with no layer, so the calculation doesn't show which way it moves a threshold.", "threshold_shift_of_all_cells_V": {"mean": -0.084, "standard_error": 0.073, "cells": 128, "mean_from_the_stack_with_no_layer": 0.18}, "r2SCAN": {"vacuum_step_hafnia_less_silica_eV": -0.512, "slab_gap_eV": 3.942, "highest_filled_state_shares": {"O": 0.94, "Si": 0.0, "Hf": 0.02, "Be": 0.02, "Y": 0.01}, "lowest_empty_state_shares": {"O": 0.4, "Si": 0.01, "Hf": 0.22, "Be": 0.01, "Y": 0.36}, "threshold_shift_V": -0.827, "largest_force_left_eV_per_angstrom": 0.107, "dopants": {"Be": {"effective_coordination_number": 3.01, "oxygen_bond_angstrom": 1.559, "share_of_its_oxygens_on_Si": 0.35, "share_of_its_oxygens_on_Hf": 0.59}, "Y": {"effective_coordination_number": 4.12, "oxygen_bond_angstrom": 2.224, "share_of_its_oxygens_on_Si": 0.6, "share_of_its_oxygens_on_Hf": 0.4}}, "Si_O_Si_bridges": 43, "oxygens_on_one_Si": 10, "O_O_bonds": 0}, "structure_from_the_learned_potentials": {"cell_angstrom": [10.5, 10.5, 28.0], "elements": "O Si O O O O Si O O O Si O O O Si O O Si O Si O Si O O O Si O Si Si O Si Si O O O O Si O O O O O Si O O O O O Si Si Si Si O O O O O O O O Si O O Si Si Si O O Si O Si O Hf O O O Hf Hf Hf O O O Hf Hf O O O Hf Hf O O Hf O O O O Hf O O Hf Hf Hf O O O O O O Hf O Hf O O O O O Hf O Hf Hf O Hf O Hf O O O O O O Hf O Hf O O O O O Hf Hf O O O O Be Be O Y Y O Be O O Be Be O O Be O O O", "tags": "10101111011001011011101010001011110111000010000100101010010000010110110022222221112212211212111112211222112221112121212121212121221122121211121111111111111111111", "positions_angstrom": [[8.025, 1.715, 13.849], [9.276, 6.598, 8.771], [1.414, 10.462, 10.399], [2.996, 5.014, 5.054], [7.961, 3.411, 10.288], [9.125, 8.446, 11.162], [1.255, 5.178, 12.537], [10.224, 0.085, 12.374], [1.563, 6.036, 6.785], [8.391, 6.152, 10.131], [0.154, 0.816, 10.976], [9.256, 2.443, 7.339], [2.486, 1.594, 8.778], [10.241, 9.718, 15.861], [8.118, 1.306, 7.228], [9.328, 0.934, 10.048], [6.571, 7.337, 14.225], [5.619, 5.34, 8.325], [3.876, 0.973, 10.921], [2.874, 0.394, 9.796], [0.164, 4.327, 13.333], [3.418, 9.474, 7.308], [4.789, 3.39, 12.112], [8.483, 7.932, 8.253], [5.62, 0.712, 13.502], [4.455, 5.193, 5.757], [5.246, 6.572, 5.395], [1.819, 4.564, 6.121], [7.072, 0.798, 12.905], [4.248, 5.209, 7.415], [3.54, 2.357, 11.743], [1.214, 3.537, 10.199], [4.718, 3.846, 14.725], [0.938, 4.971, 10.938], [0.328, 7.123, 8.717], [6.593, 7.564, 11.586], [9.288, 9.237, 12.525], [2.772, 3.295, 10.604], [0.644, 3.569, 8.626], [4.739, 2.2, 7.471], [10.146, 8.079, 6.343], [4.772, 8.794, 6.732], [0.731, 7.476, 14.212], [6.522, 4.073, 7.806], [7.016, 1.912, 6.194], [3.622, 9.763, 8.911], [6.17, 6.789, 7.853], [7.061, 1.203, 11.332], [5.922, 2.996, 6.715], [5.887, 7.631, 6.479], [7.912, 1.745, 10.089], [8.675, 8.676, 6.827], [2.912, 1.961, 13.17], [8.685, 10.321, 6.876], [0.508, 2.381, 11.116], [0.257, 4.085, 6.018], [2.465, 3.141, 6.643], [1.246, 6.776, 12.834], [2.119, 8.528, 7.161], [7.323, 1.287, 8.642], [10.026, 3.853, 7.472], [3.101, 0.407, 6.575], [5.366, 3.873, 5.455], [6.407, 6.555, 12.804], [0.922, 7.451, 7.224], [7.338, 4.865, 10.662], [7.214, 5.19, 12.26], [9.201, 5.213, 7.872], [4.296, 4.412, 13.285], [5.904, 5.202, 9.926], [3.167, 1.871, 7.323], [7.318, 8.254, 5.989], [9.661, 2.502, 21.416], [8.306, 9.506, 22.877], [3.056, 6.002, 22.887], [8.306, 6.001, 22.878], [9.674, 6.001, 21.41], [7.005, 4.249, 22.516], [9.674, 9.503, 21.408], [1.643, 5.936, 18.975], [10.47, 2.249, 15.3], [1.19, 0.962, 17.305], [1.759, 7.751, 22.517], [7.011, 7.752, 22.508], [6.577, 4.656, 17.029], [8.248, 0.766, 20.926], [5.856, 2.504, 22.945], [0.135, 2.681, 17.521], [8.204, 7.655, 18.824], [2.998, 4.244, 20.936], [4.2, 2.33, 19.142], [1.752, 0.754, 22.524], [0.375, 6.386, 15.317], [9.36, 4.332, 17.252], [4.871, 5.975, 13.113], [9.16, 7.495, 17.063], [5.181, 9.46, 17.399], [0.604, 2.502, 22.946], [5.527, 4.25, 21.132], [9.01, 0.776, 15.295], [2.802, 4.284, 18.703], [4.422, 6.002, 21.414], [0.278, 4.249, 21.133], [5.866, 6.007, 22.936], [4.102, 4.68, 17.207], [9.424, 2.537, 19.265], [3.01, 7.754, 20.932], [5.526, 0.756, 21.132], [4.41, 2.503, 21.423], [4.019, 7.554, 17.072], [2.675, 0.89, 18.814], [6.926, 5.971, 19.239], [5.867, 9.5, 22.938], [5.212, 2.292, 16.671], [5.537, 7.754, 21.12], [1.76, 9.538, 18.811], [7.005, 0.755, 22.515], [8.796, 1.453, 17.084], [4.421, 9.504, 21.416], [1.536, 9.556, 16.663], [3.048, 2.505, 22.905], [2.72, 7.687, 18.856], [8.249, 4.243, 20.928], [7.953, 4.286, 18.698], [0.615, 6.006, 22.94], [4.148, 6.052, 19.349], [3.055, 9.505, 22.888], [6.837, 2.65, 18.932], [0.278, 0.756, 21.133], [2.997, 0.766, 20.937], [5.486, 6.108, 17.843], [8.913, 9.554, 19.185], [1.753, 4.249, 22.523], [8.298, 2.504, 22.896], [2.014, 8.439, 14.753], [0.289, 7.753, 21.123], [9.479, 6.055, 19.21], [8.261, 7.754, 20.923], [8.032, 0.932, 18.868], [0.196, 5.98, 17.341], [1.378, 7.695, 17.304], [0.614, 9.499, 22.939], [6.503, 7.963, 17.737], [4.233, 9.36, 19.22], [7.93, 7.594, 10.906], [0.12, 3.275, 14.287], [7.829, 9.799, 13.059], [4.267, 1.496, 14.886], [4.071, 7.529, 14.831], [6.239, 0.412, 18.165], [6.722, 8.829, 14.801], [1.394, 4.238, 17.128], [9.912, 8.336, 13.73], [9.056, 8.689, 16.111], [5.23, 3.818, 16.363], [2.721, 4.744, 13.106], [7.825, 9.514, 15.656], [5.537, 2.051, 18.186], [1.627, 2.609, 19.066], [3.439, 0.026, 16.803], [5.241, 9.215, 15.301]]}, "structure_after_r2SCAN": {"cell_angstrom": [10.5, 10.5, 28.0], "elements": "O Si O O O O Si O O O Si O O O Si O O Si O Si O Si O O O Si O Si Si O Si Si O O O O Si O O O O O Si O O O O O Si Si Si Si O O O O O O O O Si O O Si Si Si O O Si O Si O Hf O O O Hf Hf Hf O O O Hf Hf O O O Hf Hf O O Hf O O O O Hf O O Hf Hf Hf O O O O O O Hf O Hf O O O O O Hf O Hf Hf O Hf O Hf O O O O O O Hf O Hf O O O O O Hf Hf O O O O Be Be O Y Y O Be O O Be Be O O Be O O O", "tags": "10101111011001011011101010001011110111000010000100101010010000010110110022222221112212211212111112211222112221112121212121212121221122121211121111111111111111111", "positions_angstrom": [[7.899, 1.88, 13.69], [9.276, 6.598, 8.771], [1.397, 10.508, 10.406], [2.996, 5.014, 5.054], [7.965, 3.495, 10.276], [9.007, 8.604, 11.022], [1.154, 5.318, 12.44], [10.174, 0.156, 12.353], [1.563, 6.036, 6.785], [8.367, 6.204, 10.12], [0.149, 0.894, 10.979], [9.256, 2.443, 7.339], [2.486, 1.594, 8.778], [10.059, 9.866, 15.667], [8.118, 1.306, 7.228], [9.325, 1.054, 10.052], [6.407, 7.511, 14.103], [5.619, 5.34, 8.325], [3.864, 1.03, 10.894], [2.866, 0.403, 9.798], [-0.02, 4.535, 13.182], [3.418, 9.474, 7.308], [4.728, 3.506, 12.05], [8.483, 7.932, 8.253], [5.499, 0.833, 13.387], [4.455, 5.193, 5.757], [5.246, 6.572, 5.395], [1.819, 4.564, 6.121], [6.949, 0.926, 12.791], [4.248, 5.209, 7.415], [3.516, 2.437, 11.676], [1.211, 3.596, 10.182], [4.597, 4.02, 14.625], [0.907, 5.056, 10.838], [0.328, 7.123, 8.717], [6.501, 7.646, 11.452], [9.167, 9.348, 12.414], [2.777, 3.369, 10.512], [0.644, 3.569, 8.626], [4.739, 2.2, 7.471], [10.146, 8.079, 6.343], [4.772, 8.794, 6.732], [0.59, 7.606, 14.076], [6.522, 4.073, 7.806], [7.016, 1.912, 6.194], [3.622, 9.763, 8.911], [6.17, 6.789, 7.853], [6.939, 1.316, 11.224], [5.922, 2.996, 6.715], [5.887, 7.631, 6.479], [7.895, 1.832, 10.064], [8.675, 8.676, 6.827], [2.835, 2.064, 13.076], [8.685, 10.321, 6.876], [0.539, 2.45, 11.131], [0.257, 4.085, 6.018], [2.465, 3.141, 6.643], [1.177, 6.922, 12.71], [2.119, 8.528, 7.161], [7.323, 1.287, 8.642], [10.026, 3.853, 7.472], [3.101, 0.407, 6.575], [5.366, 3.873, 5.455], [6.289, 6.687, 12.707], [0.922, 7.451, 7.224], [7.316, 4.934, 10.674], [7.142, 5.313, 12.25], [9.201, 5.213, 7.872], [4.183, 4.55, 13.183], [5.88, 5.223, 9.919], [3.167, 1.871, 7.323], [7.318, 8.254, 5.989], [9.423, 2.691, 21.25], [8.068, 9.694, 22.711], [2.818, 6.19, 22.721], [8.068, 6.19, 22.712], [9.436, 6.189, 21.244], [6.766, 4.438, 22.35], [9.436, 9.692, 21.242], [1.427, 6.113, 18.809], [10.281, 2.464, 15.166], [0.98, 1.148, 17.135], [1.521, 7.94, 22.351], [6.773, 7.941, 22.342], [6.386, 4.833, 16.883], [8.009, 0.954, 20.761], [5.618, 2.693, 22.779], [-0.066, 2.87, 17.372], [8.0, 7.84, 18.646], [2.76, 4.433, 20.77], [3.982, 2.506, 18.973], [1.513, 0.942, 22.358], [0.268, 6.5, 15.169], [9.161, 4.515, 17.097], [4.742, 6.113, 12.964], [8.949, 7.659, 16.87], [4.971, 9.63, 17.267], [0.366, 2.691, 22.78], [5.289, 4.438, 20.966], [8.871, 0.951, 15.148], [2.592, 4.464, 18.54], [4.184, 6.191, 21.248], [0.04, 4.438, 20.968], [5.628, 6.196, 22.77], [3.915, 4.839, 17.062], [9.202, 2.72, 19.103], [2.772, 7.943, 20.766], [5.288, 0.945, 20.966], [4.171, 2.692, 21.257], [3.802, 7.726, 16.903], [2.445, 1.082, 18.662], [6.714, 6.156, 19.08], [5.629, 9.689, 22.772], [5.06, 2.46, 16.541], [5.298, 7.942, 20.954], [1.551, 9.735, 18.642], [6.766, 0.944, 22.349], [8.604, 1.618, 16.926], [4.183, 9.692, 21.25], [1.344, 9.751, 16.503], [2.809, 2.694, 22.739], [2.496, 7.866, 18.696], [8.01, 4.432, 20.762], [7.74, 4.466, 18.534], [0.376, 6.194, 22.775], [3.927, 6.244, 19.18], [2.817, 9.694, 22.722], [6.627, 2.826, 18.791], [0.04, 0.945, 20.967], [2.758, 0.954, 20.771], [5.286, 6.284, 17.691], [8.703, 9.734, 19.018], [1.515, 4.438, 22.357], [8.06, 2.693, 22.73], [1.83, 8.612, 14.608], [0.05, 7.941, 20.958], [9.262, 6.249, 19.044], [8.023, 7.943, 20.757], [7.825, 1.11, 18.705], [0.002, 6.156, 17.19], [1.142, 7.898, 17.163], [0.376, 9.688, 22.773], [6.296, 8.14, 17.565], [4.013, 9.519, 19.058], [7.844, 7.699, 10.795], [-0.15, 3.527, 14.182], [7.727, 9.947, 12.915], [4.141, 1.6, 14.802], [3.872, 7.695, 14.678], [6.023, 0.576, 18.039], [6.515, 8.984, 14.71], [1.204, 4.41, 16.966], [9.724, 8.377, 13.593], [8.852, 8.866, 15.941], [5.06, 3.988, 16.231], [2.598, 4.843, 13.016], [7.624, 9.708, 15.509], [5.34, 2.223, 18.06], [1.405, 2.797, 18.918], [3.246, 0.207, 16.652], [5.032, 9.381, 15.154]]}, "run_times": ["melt and quench of 2 cells with the learned potential PET-MAD, 64 runs (161 atoms): 2,073 to 7,025 s each on 4 vCPUs (AMD EPYC, Intel Xeon).", "r²SCAN relaxation, 128 runs (161 atoms): 112 to 794 s each on 16 vCPUs (AMD EPYC, Intel Xeon).", "HSE06 single point, 4 runs (161 atoms): 350 to 705 s each on 16 vCPUs (AMD EPYC, Intel Xeon)."]}